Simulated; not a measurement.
{"formula": "Ba2NbVO6", "space_group": "I4/mmm", "property": "lattice thermal conductivity", "of": {"temperature_K": 300}, "method": {"name": "the phonons' Boltzmann equation with three-phonon, four-phonon and isotope scattering but none by spins, and wave-like tunnelling between branches, on forces from r²SCAN+U", "program": "The DFT code, phono3py 4.13 and FourPhonon 1.3, with our own scripts for the force constants", "known_error": "Our test against measurement left out runs that failed such a check."}, "notes": ["Nb and V are ordered here on sites with like surroundings, over which a real sample may mix them at random. The conductivity is the ordered model's. Scattering by disorder is left out, so the disordered alloy's may be several times lower, above all where it mixes unlike masses.", "The forces are those of the antiferromagnetic state that was calculated, at 0 K. Heat that the spins carry is left out, and so is their scattering of phonons. That scattering would lower the lattice's part, above all where the spins are disordered. In our test at 300 K, MnF₂, MnO and MnTe, and NiO and Fe₂O₃ with a U, came out at 0.7 to 1.4 times their measured conductivities, but Cr₂O₃ at 3.4 times.", "Wavevectors q are in the reciprocal axes of the conventional cell.", "The remaining notes are on the crystal's structure and ground state.", "In our tests on oxides, the gap in r²SCAN with a U missed measured ones by 0.5 eV on average, and was about as often too wide as too narrow.", "r²SCAN+U can choose the wrong magnetic order, or give one to a crystal that really has none."], "caution": "Some of these results are doubtful; see the notes after them.", "structure": {"cell": {"a": 5.687, "c": 8.216}, "sites": [["Ba", "4d", 0, 0.5, 0.25], ["Nb", "2a", 0, 0, 0], ["V", "2b", 0, 0, 0.5], ["O", "4e", 0, 0, 0.2429], ["O", "8h", 0.2498, 0.2498, 0]], "relaxed_in": "r²SCAN+U (U = 1 eV on V)", "starting_structure": "a calculated one from the Materials Project"}, "values": {"conductivity_W_per_m_K": null}, "ground_state": {"method": "r²SCAN+U", "program": "dft", "energy_above_hull_meV_per_atom": 0, "magnetic_order": "antiferromagnetic"}, "notes_on_the_results": {"notes": ["Those differ slightly, which adds to the error of any difference between the runs, and can by itself fail a check.", "The conductivity isn't settled, since the fitted force constants miss the harmonic forces by 8.0%, where the limit is 5%. That is a failure of the fit, which in a magnet or a metal can come of the electrons changing their state as the atoms move.", "The fitted force constants miss the cubic forces by 42.7%, where the limit is 25%. That is a failure of the fit, which in a magnet or a metal can come of the electrons changing their state as the atoms move. The solution itself came to 7.61 W/(m K), as a mean over directions. That and the figures below may be far off, and count as no values. The force constants were fitted to the forces in 44 randomly displaced supercells, with Born charges found by perturbation theory with PBEsol+U, on the crystal as relaxed in that, with a U of 2.4 eV on V.", "By direction, the solution came to 7.91 W/(m K) in the plane of a and b, and 7.00 along c.", "The heat capacity is 2.55 MJ/(m³ K). In displacements as large as classical thermal motion's, the cubic forces are 16% of the harmonic ones. The strongest bonds set that figure, which says little of a loosely held atom. Over all the modes, most of which carry little heat, the phonons' widths are on average 2.0% of their frequencies. Four-phonon collisions make 4% of the scattering of those that carry the heat.", "Half of the heat is carried by phonons below 66 cm⁻¹, and nine tenths below 270, in a spectrum that reaches 753. Half is carried by free paths of over 39 nm, in modes that hold 0.79% of the heat capacity. Half is carried by phonons that are faster than 3.1 km/s, and half by those that live longer than 12 ps. These medians follow whichever modes still carry the heat, so more scattering can raise them.", "By frequency, in steps of 50 cm⁻¹ from zero, the shares of the heat are 31, 35, 5, 10, 6, 5 and 4%, with 4% above 350. By branch, counted from the lowest at each wavevector, the first 6 carry 19, 23, 26, 1, 1 and 1%, and the other 24 together 28%.", "These are the 8 modes with the largest shares of the heat on this mesh of 810 wavevectors, each with its number of equivalent wavevectors, its frequency, speed and lifetime, and their joint share: branch 3 at q = (1/9, 0, 1/5), ×8, 65 cm⁻¹, 5.9 km/s, 30 ps, 7.3%; branch 3 at q = (1/9, 0, 0), ×4, 45 cm⁻¹, 6.7 km/s, 37 ps, 5.8%; branch 3 at q = (0, 0, 1/5), ×2, 45 cm⁻¹, 5.3 km/s, 50 ps, 3.4%; branch 2 at q = (1/9, 0, 0), ×4, 26 cm⁻¹, 3.9 km/s, 61 ps, 3.2%; branch 2 at q = (1/9, 1/9, 1/5), ×8, 47 cm⁻¹, 3.4 km/s, 39 ps, 2.8%; branch 3 at q = (1/9, 1/9, 1/5), ×8, 77 cm⁻¹, 5.4 km/s, 15 ps, 2.7%; branch 2 at q = (1/9, 0, 1/5), ×8, 40 cm⁻¹, 3.5 km/s, 30 ps, 2.6%; branch 1 at q = (1/9, 0, 1/5), ×8, 36 cm⁻¹, 3.1 km/s, 34 ps, 2.4%. The modes nearest Γ also stand for the longer waves that the mesh misses, so their shares, and those of the lowest frequencies, depend on the mesh.", "It would be 4% higher without four-phonon scattering, the same with one isotope of each element, and the same by relaxation times, which treat every collision as resisting the flow. Tunnelling between modes gives 6% of it, or 0.42 W/(m K), which is left out of the shares of the heat above. Our own correction for the longest sound waves, which phono3py's mesh samples poorly, gives 14% of the conductivity. In grains of 100 nm, whose walls scatter every phonon, it is 5.03 W/(m K), or 66% as much. That includes 0.42 W/(m K) of tunnelling, which was calculated again with the walls' scattering added to the modes' widths. Of the heat in those grains, tunnelling aside, half is carried below 102 cm⁻¹ and nine tenths below 315, and the lowest three branches carry 51%. With tunnelling, the conductivity within such a grain is 5.39 W/(m K) along a, 5.39 along b and 4.30 along c. Tunnelling isn't calculated again for the mean values without four-phonon scattering and with one isotope of each element, but is held at 0.42 W/(m K).", "By the fitted force constants, the lowest optical mode at Γ is 125 cm⁻¹, moving the atoms mostly along c, with 100% of its kinetic energy on Ba; and the lowest mode of the waves that double the cell, at q = (1/2, 0, 1/2), is 90 cm⁻¹, with 80% of its kinetic energy on Ba and 12% on Nb. A mode can be low because its atoms are heavy, so these shares needn't show which atom is held most loosely.", "A separate calculation of its harmonic spectrum, by frozen waves, found no imaginary mode at its own wavevectors.", "The remaining notes are on the crystal's structure and ground state.", "The lowest calculated mixture of competing phases rests on the fitted energy of V, with which that metal's compounds are usually off by 0.1 eV for each of its atoms, and seldom by over 0.3. Alloys and other metal-rich compounds of V are left out in r²SCAN+U, and one of them might lower the mixture."]}, "run_times": {"this_property": ["Drawing of randomly displaced supercells: 1 s on 4 vCPUs (AMD EPYC).", "r²SCAN+U single point, 43 runs (spin-polarised): from 70 s (60 atoms, 2×2×2 k-mesh) to 11 min (100 atoms, 16 k-points) on 16 vCPUs (AMD EPYC), summing to 3.4 h.", "r²SCAN+U single point, with its SCF unconverged, 5 runs (12 k-points, spin-polarised): from 18 min (80 atoms) to 38 min (100 atoms) on 16 vCPUs (AMD EPYC), summing to 2.4 h.", "r²SCAN+U single point, 5 runs (12 k-points, spin-polarised): from 23 min (80 atoms) to 84 min (100 atoms) on 32 vCPUs, summing to 4.3 h.", "PBEsol+U single point, 6 runs (20 atoms, spin-polarised): from 7 s (36 k-points, light settings) to 26 s (256 k-points) on 4 vCPUs (AMD EPYC), summing to 83 s.", "PBEsol+U search for the lowest filling of the orbitals, 2 runs (20 atoms, spin-polarised, light settings): 5 s (18 k-points) and 35 s (8 k-points) on 4 vCPUs (AMD EPYC).", "PBEsol+U relaxation (20 atoms, 64 k-points, spin-polarised, 6 steps): 14 s on 16 vCPUs (AMD EPYC).", "PBEsol+U single point with band energies, 2 runs (20 atoms, 150 k-points, spin-polarised): 11 s (bands at 23 k-points) and 19 s (bands at 79 k-points) on 16 vCPUs (AMD EPYC).", "PBEsol+U single point with band energies (20 atoms, 150 k-points, bands at 13 k-points, spin-polarised): 20 s on 4 vCPUs (AMD EPYC).", "PBEsol+U DFPT permittivity and Born charges with their ground state (20 atoms, 150 k-points, further k-points of its own for the field's response, spin-polarised): 82 s on 16 vCPUs (AMD EPYC).", "phono3py and FourPhonon, phonon Boltzmann transport with three-phonon scattering and randomly sampled four-phonon processes, after a fit of force constants to given forces (10 atoms, 810 three-phonon q-points): 2.4 min on 16 vCPUs (AMD EPYC).", "Together these used 233 vCPU-hours."]}}